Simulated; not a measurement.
{"formula": "EuAuAl6", "space_group": "P4/mmm", "property": "relaxed structure and formation energy", "method": {"name": "r²SCAN", "program": "our DFT code", "known_error": "On alloys and other crystals with few anions or none in our tests, it missed measured formation enthalpies by 0.05 eV per atom and volumes by 1.5% on average. Its competing phases and elements may have used any of our builds. Put on one zero, their energies agreed within 0.13 meV per atom in nine of ten, but about one magnetic run in fifty ended in another state."}, "notes": ["A learned potential took the relaxation's first steps, and DFT finished it. No distortion of lower symmetry was looked for, except any that an order of spins or orbitals brings, so the crystal may be unstable against one.", "The values with spin–orbit coupling rest on a further run, with no atom moved and the spins started along c. All the others leave it out. In our tests on six compounds, our DFT code and VASP differed by 0.01 eV per atom on average in the coupling's effect on the formation energy.", "The hull is built from a list of measured and predicted phases of these elements, in the same method. Most of those were relaxed by a learned potential and then loosely by DFT, which in a few left the potential's cell as it was.", "In our tests the cohesive energies of 22 transition metals missed by 0.4 eV per atom on average, and a compound carries its elements' errors in proportion.", "The states at the Fermi level are averaged over about 0.1 eV.", "A label such as Al1 counts that element's sites, in the structure's order.", "Our list of phases has no other structure of this formula, so none was compared.", "r²SCAN puts Eu's filled 4f levels too high, which narrows the gap of a compound of divalent Eu or closes it, and its volume can be 5% too small.", "r²SCAN can choose the wrong magnetic order in a metal."], "values": {"formation_energy_eV_per_atom": -0.379, "energy_above_hull_meV_per_atom": 4, "cohesive_energy_eV_per_atom": 3.77, "band_gap_eV": 0.0, "states_at_fermi_level_per_eV_per_atom": 0.25, "unenhanced_sommerfeld_coefficient_mJ_per_K2_per_mol_of_atoms": 0.59, "density_g_per_cm3": 5.33, "volume_Å3_per_atom": 19.88, "magnetic_order": "antiferromagnetic", "kind_of_order_is_decided_in_this_method": true, "net_moment_μB_per_formula_unit": 0.0, "formation_energy_with_spin_orbit_eV_per_atom": -0.395, "band_gap_with_spin_orbit_eV": 0.0, "states_at_fermi_level_with_spin_orbit_per_eV_per_atom": 0.27, "dimensions_of_bonding": 3, "is_polar": false, "nearest_neighbours_Å": {"Al–Al": 2.54, "Au–Al": 2.61, "Eu–Al": 3.3}, "neighbours": {"Eu": "16 Al (8 at 3.30 and 8 at 3.54 Å)", "Au": "8 Al at 2.61 Å [cube]", "Al1": "5 Al (1 at 2.54 and 4 at 2.65 Å) and 4 Eu at 3.30 Å", "Al2": "2 Au at 2.61 Å, 7 Al (2 at 2.65, 1 at 2.95 and 4 at 3.05 Å) and 2 Eu at 3.54 Å"}, "lowest_mixture_of_other_formulas": [{"formula": "Eu2AuAl7", "space_group": "P4mm", "share_of_atoms": 0.625, "formation_energy_eV_per_atom": -0.468, "structure_is_by_analogy": true}, {"formula": "AuAl2", "space_group": "Fm-3m", "share_of_atoms": 0.188, "formation_energy_eV_per_atom": -0.483, "structure_is_from": "the Materials Project"}, {"formula": "Al", "share_of_atoms": 0.188}], "energy_above_that_mixture_meV_per_atom": 4}, "structure": {"cell": {"a": 4.311, "c": 8.56}, "sites": [["Eu", "1a", 0, 0, 0], ["Au", "1b", 0, 0, 0.5], ["Al", "2h", 0.5, 0.5, 0.1482], ["Al", "4i", 0, 0.5, 0.3278]], "relaxed_in": "r²SCAN", "before_relaxation": {"source": "a calculated one from the Alexandria database", "space_group": "P4/mmm", "cell": {"a": 4.343, "c": 8.556}, "sites": [["Eu", "1a", 0, 0, 0], ["Au", "1b", 0, 0, 0.5], ["Al", "2h", 0.5, 0.5, 0.1478], ["Al", "4i", 0, 0.5, 0.3265]]}}, "notes_on_the_results": {"notes": ["The formation energy is relative to distorted bcc Eu (antiferromagnetic in r²SCAN), fcc Au and fcc Al.", "The relaxed crystal is itself among the listed phases, one from Alexandria.", "Its electrons could fill whole bands, but these overlap the next by at least 0.87 eV."]}, "run_times": {"relaxation_and_ground_state": ["The learned potential PET-OMat, first guess at the structure, which DFT may not use (8 atoms): 8 s on 4 vCPUs (Intel Xeon).", "Our DFT code, r²SCAN single point, 9 runs (spin-polarised): from 10 s (8 atoms, 196 k-points, light settings) to 22 s (16 atoms, 98 k-points, light settings) on 4 vCPUs (Intel Xeon), summing to 2.3 min.", "Our DFT code, r²SCAN single point, 4 runs (spin-polarised): from 8 s (16 atoms, 128 k-points, light settings) to 30 s (32 atoms, 50 k-points, light settings) on 16 vCPUs (Intel Xeon), summing to 64 s.", "Our DFT code, r²SCAN relaxation (8 atoms, 216 k-points, spin-polarised, 5 steps): 5 s on 16 vCPUs (AMD EPYC).", "Our DFT code, r²SCAN single point with band energies, 4 runs (16 atoms, 256 k-points, spin-polarised): from 10 s (bands at 14 k-points) to 40 s (bands at 88 k-points) on 16 vCPUs (Intel Xeon), summing to 98 s.", "Our DFT code, r²SCAN single point with density of states (16 atoms, 64 k-points, 512-point k-mesh for the density of states, spin-polarised): 17 s on 16 vCPUs (Intel Xeon).", "Our DFT code, r²SCAN+SOC single point with density of states (16 atoms, 64 k-points, 512-point k-mesh for the density of states): 45 s on 16 vCPUs (Intel Xeon).", "Together these used 71 vCPU-minutes."]}}